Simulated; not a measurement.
{"formula": "CsZnGaBr4", "space_group": "P2_1/m", "property": "band gap", "method": {"name": "HSE06, without phonons or spin–orbit coupling, but for the values that name the coupling", "program": "dft", "known_error": "In our tests on 31 oxides and halides of Zn, Cd, Ga, In, Ge, Sn or Sb, HSE06's gap was nearly always narrower than the measured one, by 0.55 eV on average."}, "notes": ["HSE06's band edges were sought on its k-mesh, at points where the ground state's bands lie at or near their edges, and where its own levels pointed to a narrower gap. So a place that symmetry doesn't fix is usually taken from those bands, and is only rough.", "Coordinates of k are in the reciprocal axes of the conventional cell."], "caution": "The crystal's structure or ground state is in some doubt; see the notes after the results.", "values": {"band_gap_eV": 3.98, "gap_type": "indirect, but nearly direct", "valence_top_at": "zone-boundary point k = (0.5, 0, 0)", "conduction_bottom_at": "near k = (0.5, 0.25, 0)", "least_direct_gap_eV": 4.01, "least_direct_gap_at": "near k = (0.5, 0.25, 0)", "band_gap_with_spin_orbit_eV": 3.96}, "structure": {"cell": {"a": 6.336, "b": 7.485, "c": 10.572, "beta": 115.05}, "sites": [["Cs", "2e", 0.1864, 0.25, 0.4144], ["Zn", "2e", 0.6782, 0.25, 0.8004], ["Ga", "2e", 0.3493, 0.25, 1.013], ["Br", "2e", 0.8568, 0.25, 0.6425], ["Br", "2e", 0.9186, 0.25, 0.0471], ["Br", "4f", 0.5628, 0.0147, 0.2537]], "relaxed_in": "r²SCAN+rVV10", "starting_structure": "a calculated one from the Alexandria database"}, "ground_state": {"method": "r²SCAN+rVV10", "program": "dft", "energy_above_hull_meV_per_atom": 53, "band_gap_eV": 3.46, "magnetic_order": "none"}, "notes_on_the_results": {"notes": ["At their nearest, the two edges' k-points lie 0.21 Å⁻¹ apart.", "The gap with spin–orbit coupling is HSE06's, less the 0.02 eV that the coupling takes from the gap in r²SCAN on this structure.", "The remaining notes are on the crystal's structure and ground state.", "The crystal's relaxation moved far from the starting structure."]}, "run_times": {"this_property": ["HSE06 single point with band energies (14 atoms, 12 k-points, bands at 7 k-points): 29 s on 16 vCPUs (Intel Xeon).", "r²SCAN single point (14 atoms, 24 k-points): 11 s on 4 vCPUs (Intel Xeon).", "r²SCAN single point (14 atoms, 90 k-points): 10 s on 16 vCPUs (Intel Xeon).", "r²SCAN single point with band energies, 3 runs (14 atoms, 24 k-points): from 9 s (bands at 34 k-points) to 15 s (bands at 39 k-points) on 16 vCPUs, summing to 34 s.", "r²SCAN+SOC single point with band energies (14 atoms, 24 k-points, with a search for the band edges over many further k-points): 31 s on 16 vCPUs (Intel Xeon).", "Together these used 28 vCPU-minutes.", "Of these, the runs added for a study of the band edges with spin–orbit coupling (methods run: r²SCAN, r²SCAN+SOC) used 21 vCPU-minutes.", "A calculation may also rest on runs that weren't added for it."]}}